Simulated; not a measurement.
{"formula": "CsCoUS3", "space_group": "Cmcm", "property": "magnetic ordering temperature, exchange couplings and magnons", "method": {"name": "r²SCAN+rVV10 fit to collinear orders' energies, with a classical Monte Carlo", "program": "The DFT code and UppASD 6.0.2", "known_error": "On insulators in our tests, it came within a quarter of the measured ordering temperature for 8 of 17, and was mostly too high."}, "notes": ["The couplings are from the energies of collinear orders, with the relaxed crystal held. 14 runs were made, in cells of up to 24 atoms. The k-meshes have 36 to 81 points.", "The Curie–Weiss temperature is much rougher than an ordering temperature, and can have the wrong sign where couplings compete.", "With the same couplings, quantum spins S would have mean-field and Curie–Weiss temperatures (S + 1)/S times as large as these classical ones.", "The remaining notes are on the crystal's structure and ground state.", "A partly filled 5f shell has several states in r²SCAN, and a calculation can end in one that is up to 0.1 eV per atom above the lowest, with another gap and another ranking of the magnetic orders.", "The ground state's moments on uranium are the spins alone, without the orbital moments that spin–orbit coupling brings. The real moments on uranium, and their order, may be quite different, or they may vanish.", "r²SCAN puts the filled 5f levels of uranium too high and the empty ones too low, so the real gap may be much wider than r²SCAN's.", "r²SCAN+rVV10 can choose the wrong magnetic order, or give one to a crystal that really has none."], "caution": "Some of these results are doubtful; see the notes after them.", "structure": {"cell": {"a": 3.92, "b": 15.298, "c": 10.346}, "sites": [["Cs", "4c", 0, 0.2658, 0.25], ["Co", "4c", 0, 0.543, 0.25], ["U", "4a", 0, 0, 0], ["S", "4c", 0, 0.9521, 0.25], ["S", "8f", 0, 0.3829, 0.5596]], "relaxed_in": "r²SCAN+rVV10", "starting_structure": "a calculated one from the Alexandria database"}, "values": {"curie_temperature_K": null}, "ground_state": {"method": "r²SCAN+rVV10", "program": "dft", "energy_above_hull_meV_per_atom": 0, "magnetic_order": "ferrimagnetic"}, "notes_on_the_results": {"notes": ["The fit is too poor for any of the figures below to be given as a value. Such a misfit comes from couplings of more than two spins, from orbitals that are filled differently in different orders, or from longer couplings than could be fitted.", "They are fitted to E = −Σ J e·e over pairs of unit vectors, so a positive J favours parallel spins. There are 8 couplings, out to 7.5 Å, which take in those of longer bonds. Of the couplings, 6 are too small to tell from none, and taken as none. The fit has no separate term for one bond within that reach, at 6.46 Å, so its coupling is either missing or taken in by others. The fit misses the energies by 6.9 meV per spin, where those energies span 36 meV per spin. The spins are Co 2.0 and U 2.0 μB, by the orders' net moments. Spin–orbit coupling is left out, and the functional describes the f moments of U badly, so what follows may be far from the truth.", "The chief couplings in meV, each with the first atom's number of such neighbours and how their spins lie: Co–U −5.73 (4 at 3.31 Å, opposed); Co–Co +4.91 (4 at 6.62 Å, parallel).", "All of one atom's couplings add up to: Co +42.6, U +22.9 meV. In such a sum each counts as positive where it favours this order. In the model, parallel spins lie 23 meV per spin above this order, with the structure held.", "In the model this order is stable against every small turn, so no spiral, canting or other order lies lower.", "In a classical Monte Carlo (UppASD) it orders at 76 K, against 135 K in mean field. In one direction its order has next to no stiffness, since its layers or chains are hardly coupled or since couplings cancel, and a lone layer or chain of such spins never quite orders. So the Monte Carlo's figure is only an estimate: the temperature at which the order spreads across the finite sample that was simulated, or across one of its layers. Whether and where the real crystal orders would depend on its anisotropy and on quantum fluctuations, which are left out. The Curie–Weiss temperature is −51 K for these classical spins.", "Magnons, by UppASD's linear spin-wave theory without anisotropy: their band is 62 meV wide, and long waves travel at 15 km/s in the fastest direction. The long waves' speed in the slowest direction couldn't be settled."]}, "run_times": {"this_property": ["r²SCAN+rVV10 single point, 2 runs (12 atoms, 81 k-points, spin-polarised): 34 to 52 s each on 4 vCPUs (Intel Xeon).", "r²SCAN+rVV10 single point, 12 runs (spin-polarised): from 15 s (12 atoms, 81 k-points) to 95 s (24 atoms, 36 k-points) on 16 vCPUs (Intel Xeon), summing to 8.6 min.", "UppASD, classical Heisenberg Monte Carlo temperature scan with the model's ground state and spin waves (4 spins and 12 couplings per cell, supercells of some thousands of spins): 29 s on 16 vCPUs (AMD EPYC).", "Together these used 2.5 vCPU-hours."]}}